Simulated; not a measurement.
{"formula": "Ba3GeO4", "space_group": "Pmn2_1", "property": "band gap", "method": {"name": "HSE06, without phonons or spin–orbit coupling, but for the values that name the coupling", "program": "dft", "known_error": "In our tests on 31 oxides and halides of Zn, Cd, Ga, In, Ge, Sn or Sb, HSE06's gap was nearly always narrower than the measured one, by 0.55 eV on average."}, "notes": ["Coordinates of k are in the reciprocal axes of the conventional cell."], "structure": {"cell": {"a": 11.171, "b": 5.403, "c": 5.411}, "sites": [["Ba", "2a", 0, 0.2522, 0], ["Ba", "4b", 0.2497, 0.2504, 0.5035], ["Ge", "2a", 0, 0.7278, 0.5251], ["O", "2a", 0, 0.3963, 0.4919], ["O", "2a", 0, 0.7602, 0.8564], ["O", "4b", 0.2301, 0.2546, 0.0121]], "relaxed_in": "r²SCAN", "starting_structure": "a calculated one from the Alexandria database"}, "values": {"band_gap_eV": 3.59, "gap_type": "direct", "valence_top_at": "zone-boundary point k = (0.5, 0.5, 0.5)", "conduction_bottom_at": "zone-boundary point k = (0.5, 0.5, 0.5)", "least_direct_gap_eV": 3.59, "band_gap_with_spin_orbit_eV": 3.58}, "ground_state": {"method": "r²SCAN", "program": "dft", "energy_above_hull_meV_per_atom": 127, "band_gap_eV": 2.87, "magnetic_order": "none"}, "notes_on_the_results": {"notes": ["The gap with spin–orbit coupling is HSE06's, less the 0.01 eV that the coupling takes from the gap in r²SCAN on this structure."]}, "run_times": {"this_property": ["HSE06 single point with band energies (16 atoms, 36 k-points, bands at 5 k-points): 55 s on 16 vCPUs (AMD EPYC).", "r²SCAN+SOC single point with band energies (16 atoms, 36 k-points, with a search for the band edges over many further k-points): 94 s on 16 vCPUs (Intel Xeon).", "Together these used 40 vCPU-minutes.", "Of these, the runs added for a study of the band edges with spin–orbit coupling (methods run: r²SCAN+SOC) used 25 vCPU-minutes.", "A calculation may also rest on runs that weren't added for it."]}}